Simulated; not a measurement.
{"formula": "Rb2Ag2ThS4", "space_group": "C2/m", "property": "band gap", "method": {"name": "HSE06, without phonons or spin–orbit coupling, but for the values that name the coupling", "program": "dft", "known_error": "In our tests on 80 compounds of Cu or Ag, HSE06 missed the measured gap by 0.35 eV on average, and was usually too narrow."}, "notes": ["The change that spin–orbit coupling makes to the gap is from HSE06 made self-consistent with it."], "values": {"band_gap_eV": 2.36, "gap_type": "direct", "valence_top_at": "Γ", "conduction_bottom_at": "Γ", "least_direct_gap_eV": 2.36, "band_gap_with_spin_orbit_eV": 2.35, "least_direct_gap_with_spin_orbit_eV": 2.35}, "structure": {"cell": {"a": 15.128, "b": 4.179, "c": 7.86, "beta": 109.95}, "sites": [["Rb", "4i", 0.1363, 0, 0.5675], ["Ag", "4i", 0.3183, 0, 0.0149], ["Th", "2a", 0, 0, 0], ["S", "4i", 0.194, 0, 0.1894], ["S", "4i", 0.4873, 0, 0.2336]], "relaxed_in": "r²SCAN+rVV10", "starting_structure": "a calculated one from the Alexandria database"}, "ground_state": {"method": "r²SCAN+rVV10", "program": "dft", "energy_above_hull_meV_per_atom": 0, "band_gap_eV": 1.85, "band_gap_with_spin_orbit_eV": 1.84, "magnetic_order": "none"}, "run_times": {"this_property": ["HSE06 single point with band energies (9 atoms, 48 k-points, bands at 2 k-points): 20 s on 16 vCPUs (Intel Xeon).", "HSE06 single point (9 atoms, 16 k-points): 9 s on 16 vCPUs (Intel Xeon).", "HSE06+SOC single point (9 atoms, 16 k-points): 45 s on 16 vCPUs (Intel Xeon).", "Together these used 20 vCPU-minutes."]}}